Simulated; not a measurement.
{"formula": "YInBi2", "space_group": "P4/mmm", "property": "relaxed structure and formation energy", "method": {"name": "r²SCAN+rVV10", "program": "our DFT code"}, "notes": ["A learned potential took the relaxation's first steps, and DFT finished it. No distortion of lower symmetry was looked for, except any that an order of spins or orbitals brings, so the crystal may be unstable against one.", "The values with spin–orbit coupling rest on a further run, with no atom moved. All the others leave it out. In our tests on six compounds, our DFT code and VASP differed by 0.01 eV per atom on average in the coupling's effect on the formation energy.", "The hull is built from a list of measured and predicted phases of these elements, in the same method. Most of those were relaxed by a learned potential and then loosely by DFT, which in a few left the potential's cell as it was.", "In our tests the cohesive energies of 22 transition metals missed by 0.4 eV per atom on average, and a compound carries its elements' errors in proportion.", "Without spin–orbit coupling, which lowers free atoms of Tl, Pb, Bi and Po, the cohesive energy is too high.", "The states at the Fermi level are averaged over about 0.1 eV.", "The formation energy is relative to hcp Y (ferromagnetic in r²SCAN+rVV10, unlike the real metal; the moments lower that metal by about 40 meV per Y atom), fcc In and rhombohedral Bi.", "Our list of phases has no other structure of this formula, so none was compared."], "structure": {"cell": {"a": 4.192, "c": 6.534}, "sites": [["Y", "1a", 0, 0, 0], ["In", "1b", 0, 0, 0.5], ["Bi", "2h", 0.5, 0.5, 0.2394]], "relaxed_in": "r²SCAN+rVV10", "before_relaxation": {"source": "a calculated one from the Alexandria database", "space_group": "P4/mmm", "cell": {"a": 4.207, "c": 6.696}, "sites": [["Y", "1a", 0, 0, 0], ["In", "1b", 0, 0, 0.5], ["Bi", "2h", 0.5, 0.5, 0.2382]]}}, "values": {"formation_energy_eV_per_atom": -0.489, "energy_above_hull_meV_per_atom": 101, "cohesive_energy_eV_per_atom": 3.51, "band_gap_eV": 0.0, "states_at_fermi_level_per_eV_per_atom": 0.46, "unenhanced_sommerfeld_coefficient_mJ_per_K2_per_mol_of_atoms": 1.09, "density_g_per_cm3": 8.99, "volume_Å3_per_atom": 28.7, "magnetic_order": "none", "formation_energy_with_spin_orbit_eV_per_atom": -0.476, "band_gap_with_spin_orbit_eV": 0.0, "states_at_fermi_level_with_spin_orbit_per_eV_per_atom": 0.5, "dimensions_of_bonding": 3, "is_polar": false, "nearest_neighbours_Å": {"Bi–Bi": 3.13, "Y–In": 3.27}, "neighbours": {"Y": "2 In at 3.27 Å and 8 Bi at 3.35 Å", "In": "2 Y at 3.27 Å and 8 Bi at 3.42 Å", "Bi": "2 Bi at 3.13 and 3.41 Å, 4 Y at 3.35 Å and 4 In at 3.42 Å"}, "lowest_mixture_of_other_formulas": [{"formula": "InBi", "space_group": "F-43m", "share_of_atoms": 0.5, "formation_energy_eV_per_atom": -0.04, "structure_is_from": "the Materials Project"}, {"formula": "YBi", "space_group": "Fm-3m", "share_of_atoms": 0.5, "formation_energy_eV_per_atom": -1.141, "structure_is_from": "the Materials Project"}], "energy_above_that_mixture_meV_per_atom": 101}, "notes_on_the_results": {"notes": ["The InBi in the mixture lies 13 meV per atom below a measured form, which is in space group P4/nmm (COD 9008957).", "No lower state came from starting with parallel or opposed spins."], "on_the_method": {"known_error": "On compounds with a large volume per atom in our tests, it missed measured formation enthalpies by 0.06 eV per atom and volumes by 1.7% on average. Its competing phases and elements may have used any of our builds. Put on one zero, their energies agreed within 0.13 meV per atom in nine of ten, but about one magnetic run in fifty ended in another state."}}, "run_times": {"relaxation_and_ground_state": ["The learned potential PET-MAD, first guess at the structure, which DFT may not use (4 atoms): 14 s on 4 vCPUs (AMD EPYC).", "Our DFT code, r²SCAN+rVV10 single point, 9 runs: from 5 s (4 atoms, 294 k-points, light settings) to 12 s (8 atoms, 144 k-points, spin-polarised, light settings) on 4 vCPUs (AMD EPYC), summing to 76 s.", "Our DFT code, r²SCAN+rVV10 relaxation (4 atoms, 288 k-points, 5 steps): 12 s on 4 vCPUs (AMD EPYC).", "Our DFT code, r²SCAN+rVV10 relaxation (4 atoms, 1,694 k-points, 5 steps): 12 s on 16 vCPUs (Intel Xeon).", "Our DFT code, r²SCAN+rVV10 single point with band energies (4 atoms, 384 k-points, bands at 186 k-points): 11 s on 4 vCPUs (AMD EPYC).", "Our DFT code, r²SCAN+rVV10 single point with density of states (4 atoms, 1,372 k-points): 18 s on 4 vCPUs (AMD EPYC).", "Our DFT code, r²SCAN+rVV10+SOC single point with density of states (4 atoms, 1,372 k-points): 21 s on 16 vCPUs (Intel Xeon).", "Together these used 18 vCPU-minutes."]}}